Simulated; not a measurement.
{"material": "amorphous SiO₂/largely crystalline HfO₂ with an oxide layer of Ra, at 3.6×10¹⁴ cations/cm²", "family": "thinner and thicker dipole layers between amorphous silica and largely crystalline hafnia", "design": {"dopant": "Ra", "codopant": null, "share": 50, "cations": 4}, "added_cations_1e14_per_cm2": {"Ra": 3.63}, "method": "Learned potentials made this structure. NEP89 quenched the two films, and PET-MAD relaxed them, and then, with every mass set to 25 u, melted the middle of the stack at 5000 K, held it at 3200 K for 4.5 ps, cooled it to 1400 K in 9 ps and then to 100 K, and relaxed it. r²SCAN at 500 eV (PAW, Γ point, dipole correction) then relaxed it for up to 12 steps, towards 0.12 eV/Å. Atoms tagged 0 stayed where the potentials put them, and those tagged 2 moved as one body. The undoped stacks' and crystalline oxides' values were calculated beforehand in the DFT code, with the same PAW files. A threshold shift is the vacuum step of a blank, which is the same stack with a layer of HfO₂, less this stack's. The blank's layer has as many cations as this one. What HSE06 adds to the blank is taken from a blank with eight. No cell was tested for whether bonds still join the silica to the hafnia.", "check_against_measurements": "At this dose the method failed its check. With La, Al and Y, mean shifts from the blank were 0.165 V off, where predicting no shift gives 0.166, though the three came out in the measured order. From the stack with no layer, which wasn't the check's zero, they were 0.05 V off. The measured values were interpolated or scaled from other doses, and the other elements and quantities are unchecked at this one. No measured shift was compared for Ra.", "limits": "There is no silicon channel, gate metal or fixed charge, and the layer was put at the interface by hand. The potentials have no explicit long-range electrostatics. PET-MAD's energies favour large dipoles more than r²SCAN's do, so it probably exaggerates differences between layers. The slab's free faces can set its gap. The melt's height is fixed by an assumed volume for each oxide, which the added thickness mostly repeats.", "note": "This is one small glass. Its step scatters from glass to glass by 0.6 to 1.2 V, depending on the layer, so only the mean of many is a prediction. A state's shares are as the DFT code divides it among the atoms, and another division would give other shares.", "zero_of_the_shifts": "The blank only adds HfO₂ to HfO₂, which should shift nothing, yet its vacuum step lies 0.21 ± 0.05 V from that of the stack with no layer, for an unknown cause. So the zero of these shifts is unsure by about that much, and those from the blank were mostly more negative than the measured ones.", "threshold_shift_of_all_cells_V": {"mean": -0.875, "standard_error": 0.082, "cells": 128, "mean_from_the_stack_with_no_layer": -0.662}, "r2SCAN": {"vacuum_step_hafnia_less_silica_eV": -0.359, "slab_gap_eV": 4.178, "highest_filled_state_shares": {"O": 0.95, "Si": 0.0, "Hf": 0.04, "Ra": 0.0}, "lowest_empty_state_shares": {"O": 0.62, "Si": 0.08, "Hf": 0.21, "Ra": 0.09}, "threshold_shift_V": -1.055, "largest_force_left_eV_per_angstrom": 0.092, "dopants": {"Ra": {"effective_coordination_number": 5.92, "oxygen_bond_angstrom": 2.839, "share_of_its_oxygens_on_Si": 0.26, "share_of_its_oxygens_on_Hf": 0.96}}, "Si_O_Si_bridges": 43, "oxygens_on_one_Si": 10, "O_O_bonds": 0}, "structure_from_the_learned_potentials": {"cell_angstrom": [10.5, 10.5, 28.0], "elements": "O O O O O Si Si Si Si O Si Si O O O O O O O O Si Si O O Si Si O O O O Si O O Si Si O O Si O O Si Si Si Si O Si O O O O O O Si Si O O O Si O O O O O Si O O O O O Si O O Hf O Hf Hf Hf Hf O O O O O O O O O O O Hf O O O O O O O O O O O O O O Hf Hf Hf O O O O O Hf Hf Hf O O O O O Hf Hf Hf Hf Hf Hf O Hf O Hf Hf O O O O O Hf Hf O O Hf O O O Ra O Ra Ra O O O Ra", "tags": "01101001111001001110010101100011110000111111101110000111000000000011100122111121112121122122212112121221121221212121121212212222112211112122211211111111", "positions_angstrom": [[1.5, 6.109, 8.446], [10.236, 2.176, 11.69], [1.174, 10.077, 11.645], [9.453, 1.032, 5.119], [0.021, 7.774, 12.04], [4.208, 8.184, 6.124], [9.647, 2.476, 5.914], [9.686, 6.483, 11.518], [1.215, 8.539, 11.233], [3.976, 9.276, 10.427], [7.32, 4.134, 9.376], [3.072, 6.487, 8.312], [7.533, 4.379, 7.815], [10.359, 5.219, 12.343], [8.498, 3.562, 5.5], [2.8, 2.696, 7.438], [2.257, 1.56, 9.721], [3.651, 2.746, 15.368], [5.413, 7.223, 11.64], [9.347, 2.106, 7.477], [7.524, 4.675, 6.228], [1.263, 4.713, 13.02], [7.769, 8.031, 7.557], [5.223, 2.63, 12.282], [6.704, 9.218, 7.587], [0.264, 7.063, 8.797], [8.143, 6.802, 11.893], [3.265, 4.152, 5.353], [8.193, 6.123, 5.844], [9.105, 8.671, 5.317], [6.093, 4.921, 14.199], [6.189, 3.487, 14.916], [9.11, 0.85, 9.653], [6.17, 2.074, 11.132], [9.963, 10.041, 5.63], [0.976, 9.902, 5.111], [5.645, 8.907, 6.402], [2.952, 1.328, 8.302], [5.755, 0.558, 10.825], [3.254, 3.633, 17.797], [6.683, 6.155, 11.546], [4.005, 7.722, 10.915], [8.984, 2.116, 10.703], [3.353, 6.196, 14.556], [9.808, 6.327, 9.901], [2.338, 2.895, 5.881], [7.699, 1.901, 11.708], [3.749, 6.639, 9.767], [6.807, 5.506, 10.074], [3.351, 7.867, 7.477], [0.69, 3.065, 5.749], [9.98, 10.101, 7.252], [4.397, 5.188, 5.992], [5.028, 10.226, 9.671], [6.004, 9.132, 9.026], [6.577, 4.961, 12.637], [5.934, 4.643, 5.788], [2.359, 10.478, 5.726], [3.961, 5.355, 7.56], [3.424, 9.337, 5.304], [2.252, 0.192, 7.358], [2.692, 1.472, 5.131], [4.458, 0.77, 8.566], [8.807, 7.499, 6.45], [10.143, 7.243, 7.314], [4.354, 6.725, 5.377], [0.896, 8.337, 9.631], [8.721, 3.55, 9.986], [6.222, 2.983, 9.787], [9.003, 0.622, 8.034], [7.481, 0.161, 7.604], [2.603, 7.816, 11.755], [3.756, 5.052, 22.461], [4.906, 3.301, 22.885], [7.874, 8.275, 18.772], [10.39, 5.023, 18.747], [0.152, 10.488, 17.451], [1.566, 1.495, 11.51], [10.156, 3.311, 22.889], [0.381, 4.873, 16.855], [6.561, 1.677, 17.066], [1.422, 1.767, 16.938], [2.464, 3.309, 22.836], [2.236, 3.789, 12.051], [5.226, 5.052, 21.072], [1.056, 3.352, 19.266], [6.385, 6.844, 19.292], [5.225, 8.554, 21.069], [10.152, 10.31, 22.884], [7.792, 1.824, 18.709], [7.71, 10.308, 22.835], [7.752, 8.558, 20.878], [5.227, 1.555, 21.066], [8.714, 6.328, 18.27], [2.461, 10.306, 22.832], [6.805, 10.268, 19.095], [2.863, 5.632, 15.969], [2.505, 1.561, 20.877], [4.199, 1.289, 17.944], [2.503, 8.559, 20.872], [8.725, 3.664, 18.624], [4.903, 10.304, 22.882], [4.9, 6.802, 22.884], [9.538, 8.931, 18.03], [5.06, 3.079, 16.886], [1.091, 10.31, 21.359], [5.416, 10.235, 17.474], [7.754, 5.056, 20.88], [10.152, 6.807, 22.885], [0.494, 9.594, 15.744], [7.709, 6.811, 22.835], [9.09, 1.147, 17.364], [6.344, 3.305, 21.36], [2.425, 1.858, 18.758], [1.094, 3.311, 21.361], [1.327, 0.138, 19.087], [0.977, 6.582, 19.233], [7.756, 1.56, 20.878], [7.814, 8.834, 14.408], [7.713, 3.308, 22.836], [6.205, 8.202, 15.181], [3.753, 8.554, 22.458], [9.004, 8.557, 22.463], [1.86, 3.697, 16.272], [6.34, 6.804, 21.36], [9.007, 5.057, 22.464], [2.459, 6.809, 22.828], [3.759, 1.554, 22.46], [5.797, 4.878, 17.28], [3.69, 3.044, 13.399], [6.342, 10.306, 21.359], [10.475, 8.559, 21.073], [5.558, 10.187, 15.414], [6.296, 3.195, 19.237], [2.035, 6.065, 13.565], [3.94, 9.033, 17.367], [9.007, 1.56, 22.464], [7.143, 5.033, 18.706], [10.477, 1.563, 21.073], [2.504, 5.054, 20.875], [1.089, 6.808, 21.356], [4.159, 7.592, 14.571], [4.409, 5.074, 13.904], [10.475, 5.058, 21.071], [7.816, 1.036, 14.648], [2.836, 1.319, 13.007], [3.535, 6.716, 18.476], [9.785, 7.309, 15.515], [6.761, 8.46, 17.087], [1.218, 3.72, 14.308], [6.681, 6.215, 14.93], [2.874, 9.964, 14.96]]}, "structure_after_r2SCAN": {"cell_angstrom": [10.5, 10.5, 28.0], "elements": "O O O O O Si Si Si Si O Si Si O O O O O O O O Si Si O O Si Si O O O O Si O O Si Si O O Si O O Si Si Si Si O Si O O O O O O Si Si O O O Si O O O O O Si O O O O O Si O O Hf O Hf Hf Hf Hf O O O O O O O O O O O Hf O O O O O O O O O O O O O O Hf Hf Hf O O O O O Hf Hf Hf O O O O O Hf Hf Hf Hf Hf Hf O Hf O Hf Hf O O O O O Hf Hf O O Hf O O O Ra O Ra Ra O O O Ra", "tags": "01101001111001001110010101100011110000111111101110000111000000000011100122111121112121122122212112121221121221212121121212212222112211112122211211111111", "positions_angstrom": [[1.5, 6.109, 8.446], [10.198, 2.111, 11.65], [1.077, 10.048, 11.696], [9.453, 1.032, 5.119], [-0.118, 7.726, 11.966], [4.208, 8.184, 6.124], [9.647, 2.476, 5.914], [9.519, 6.462, 11.42], [1.102, 8.52, 11.234], [3.879, 9.277, 10.373], [7.255, 4.104, 9.379], [3.072, 6.487, 8.312], [7.533, 4.379, 7.815], [10.061, 5.08, 12.08], [8.498, 3.562, 5.5], [2.8, 2.696, 7.438], [2.256, 1.536, 9.731], [2.921, 2.798, 15.476], [5.303, 7.299, 11.625], [9.347, 2.106, 7.477], [7.524, 4.675, 6.228], [0.783, 4.553, 13.028], [7.769, 8.031, 7.557], [5.002, 2.624, 12.143], [6.704, 9.218, 7.587], [0.247, 7.058, 8.792], [7.994, 6.801, 11.848], [3.265, 4.152, 5.353], [8.193, 6.123, 5.844], [9.105, 8.671, 5.317], [5.547, 5.01, 14.2], [5.499, 3.461, 14.662], [9.04, 0.838, 9.649], [6.067, 2.066, 11.11], [9.963, 10.041, 5.63], [0.976, 9.902, 5.111], [5.645, 8.907, 6.402], [2.952, 1.328, 8.302], [5.728, 0.517, 10.82], [2.18, 3.635, 17.939], [6.517, 6.179, 11.554], [3.893, 7.743, 10.911], [8.901, 2.094, 10.729], [2.708, 6.113, 14.555], [9.678, 6.366, 9.799], [2.338, 2.895, 5.881], [7.595, 1.933, 11.719], [3.716, 6.634, 9.768], [6.682, 5.442, 10.112], [3.351, 7.867, 7.477], [0.69, 3.065, 5.749], [9.98, 10.101, 7.252], [4.397, 5.188, 5.992], [4.992, 10.202, 9.67], [5.968, 9.113, 9.006], [6.254, 5.106, 12.726], [5.934, 4.643, 5.788], [2.359, 10.478, 5.726], [3.961, 5.355, 7.56], [3.424, 9.337, 5.304], [2.252, 0.192, 7.358], [2.692, 1.472, 5.131], [4.458, 0.77, 8.566], [8.807, 7.499, 6.45], [10.143, 7.243, 7.314], [4.354, 6.725, 5.377], [0.856, 8.339, 9.615], [8.656, 3.521, 9.977], [6.168, 2.928, 9.721], [9.003, 0.622, 8.034], [7.481, 0.161, 7.604], [2.492, 7.791, 11.738], [2.624, 5.039, 22.511], [3.774, 3.288, 22.936], [6.815, 8.273, 18.829], [9.358, 4.982, 18.758], [-0.875, 10.459, 17.478], [1.557, 1.479, 11.543], [9.024, 3.298, 22.94], [-0.494, 4.849, 16.907], [5.514, 1.658, 17.12], [0.444, 1.765, 16.94], [1.332, 3.296, 22.887], [1.958, 3.593, 12.351], [4.094, 5.04, 21.122], [-0.056, 3.307, 19.334], [5.31, 6.828, 19.343], [4.093, 8.541, 21.12], [9.02, 10.297, 22.935], [6.725, 1.793, 18.745], [6.578, 10.295, 22.886], [6.62, 8.545, 20.928], [4.095, 1.543, 21.117], [7.672, 6.316, 18.302], [1.329, 10.293, 22.883], [5.735, 10.255, 19.152], [2.128, 5.504, 15.921], [1.373, 1.548, 20.928], [3.171, 1.279, 18.165], [1.371, 8.547, 20.923], [7.653, 3.644, 18.692], [3.771, 10.292, 22.933], [3.769, 6.79, 22.935], [8.463, 8.941, 18.063], [4.004, 3.061, 17.236], [-0.041, 10.298, 21.41], [4.348, 10.217, 17.499], [6.622, 5.044, 20.93], [9.02, 6.794, 22.936], [-0.512, 9.606, 15.778], [6.577, 6.798, 22.886], [8.074, 1.153, 17.442], [5.212, 3.292, 21.41], [1.326, 1.833, 18.814], [-0.038, 3.298, 21.412], [0.22, 0.125, 19.151], [-0.123, 6.556, 19.293], [6.624, 1.547, 20.929], [6.935, 8.888, 14.49], [6.581, 3.295, 22.887], [5.327, 8.245, 15.234], [2.622, 8.541, 22.508], [7.872, 8.545, 22.514], [0.965, 3.688, 16.23], [5.208, 6.792, 21.411], [7.875, 5.044, 22.514], [1.328, 6.797, 22.879], [2.627, 1.541, 22.511], [4.833, 4.859, 17.272], [3.62, 2.95, 13.578], [5.21, 10.293, 21.41], [9.343, 8.547, 21.124], [4.582, 10.15, 15.463], [5.18, 3.198, 19.256], [1.487, 5.956, 13.488], [2.829, 9.087, 17.398], [7.876, 1.547, 22.515], [6.113, 5.05, 18.748], [9.345, 1.55, 21.124], [1.373, 5.042, 20.926], [-0.043, 6.796, 21.407], [3.392, 7.561, 14.636], [3.886, 5.136, 13.863], [9.343, 5.046, 21.122], [7.055, 1.022, 14.813], [2.787, 1.231, 13.068], [2.463, 6.703, 18.55], [8.806, 7.252, 15.635], [5.698, 8.46, 17.175], [0.271, 3.747, 14.321], [6.049, 6.238, 15.08], [1.902, 9.906, 14.857]]}, "run_times": ["melt and quench of 2 cells with the learned potential PET-MAD, 64 runs (152 atoms): 1,861 to 4,522 s each on 4 vCPUs (AMD EPYC, Intel Xeon).", "r²SCAN relaxation, 128 runs (152 atoms): 225 to 1,373 s each on 16 vCPUs (AMD EPYC, Intel Xeon).", "HSE06 single point, 4 runs (152 atoms): 377 to 443 s each on 16 vCPUs (AMD EPYC)."]}